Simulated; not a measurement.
{"formula": "ZnGa3ON3", "space_group": "P1", "property": "point defect", "of": {"defect": "Mg on Ga's site", "site": ["Ga", "1a", 0.1494, 0.3239, 0.7559]}, "method": {"name": "r²SCAN supercell at one k-point, searched from several starting structures in PBEsol, corrected for its size, and set against HSE06's band edges", "program": "VASP 6.6.1, with our DFT code for the band edges and the permittivity, and pydefect 0.10.1 for the correction", "known_error": "Twenty-four acceptors' levels were 0.26 eV from measured ones on average, and mostly too deep, and localised holes were up to 0.8 eV too deep; formation energies were 0.5 eV off for Schottky and Frenkel pairs, nearly all in halides, and a like calculation of neutral oxygen vacancies was 0.8 eV off."}, "notes": ["Charges from +1 to −1 were calculated, in a supercell of 96 atoms whose images lie 11.1 Å apart. There, at one mean-value k-point, away from Γ, VASP relaxed twelve defect structures with PBEsol, and then, with r²SCAN, the best at each charge that the defect held. A relaxation stops, often at its first step in the second functional, once it is predicted to gain under 4 meV more in the first or 8 meV in the second, and that gain is counted. One that runs out of steps may have up to 50 meV left. The size correction (after Kumagai and Oba) uses a static permittivity of 9.6 to 10.9 by axis. Of three sites it is on the one that is lowest at a charge of −1, by 0.03 and 0.52 eV in PBEsol. Its other charges were started only there, and on another site its levels may differ. Of the twelve sites that Ga has, only three were calculated.", "The remaining notes are on the crystal's structure and ground state.", "The gap of an oxide of Zn, Cd, In or tetravalent Sn in r²SCAN is often half the real one."], "caution": "Some of these results are doubtful; see the notes after them.", "values": {"host_band_gap_eV": 2.61, "stable_charges": [0, -1], "further_charges_may_be_stable": true, "transition_levels": [{"charges": "0/-1", "above_valence_band_eV": 0.37, "below_conduction_band_eV": 2.24, "kind": "hole localised at the defect"}], "formation_energy_with_fermi_level_at_valence_band_top_eV": {"0": 3.32, "-1": 3.69}, "formation_energy_with_fermi_level_in_mid_gap_eV": 2.39, "growth_for_these_energies": {"chemical_potentials_from_elements_at_0_K_eV": {"Mg": -2.66, "Ga": -0.42}, "in_equilibrium_with": ["the phases into which the crystal would decompose, in its place", "elemental Zn", "solid GaN from the Materials Project", "solid ZnGaON from our own calculations", "solid MgGa₂O₄ from OQMD", "solid ZnGa₂O₄ from the Materials Project"]}, "unpaired_electrons": {"0": 1, "-1": 0}}, "structure": {"cell": {"a": 6.395, "b": 6.395, "c": 10.393, "alpha": 90.03, "beta": 90.05, "gamma": 119.99}, "sites": [["Zn", "1a", 0, 0, 0], ["Zn", "1a", 0.1609, 0.8238, 0.2469], ["Zn", "1a", 0.4902, 0.496, 0.4992], ["Zn", "1a", 0.6615, 0.8387, 0.7503], ["Ga", "1a", 0.1494, 0.3239, 0.7559], ["Ga", "1a", 0.1569, 0.3376, 0.2557], ["Ga", "1a", 0.1579, 0.8303, 0.7543], ["Ga", "1a", 0.4832, 0.9973, 0.0055], ["Ga", "1a", 0.4829, 0.487, 0.0044], ["Ga", "1a", 0.5011, 0.0031, 0.5057], ["Ga", "1a", 0.6481, 0.828, 0.2561], ["Ga", "1a", 0.6577, 0.3231, 0.7541], ["Ga", "1a", 0.6584, 0.3285, 0.2543], ["Ga", "1a", 0.983, 0.4841, 0.5039], ["Ga", "1a", 0.985, 0.0023, 0.5061], ["Ga", "1a", 0.9913, 0.4963, 0.0042], ["O", "1a", 0.1554, 0.8286, 0.4501], ["O", "1a", 0.4846, 0.4846, 0.7016], ["O", "1a", 0.6442, 0.8216, 0.9498], ["O", "1a", 0.9831, 1.0011, 0.1995], ["N", "1a", 0.1498, 0.326, 0.4403], ["N", "1a", 0.1599, 0.338, 0.9402], ["N", "1a", 0.16, 0.8228, 0.9407], ["N", "1a", 0.4841, 0.9993, 0.69], ["N", "1a", 0.4898, 0.4957, 0.1915], ["N", "1a", 0.4992, 0.0016, 0.1899], ["N", "1a", 0.6564, 0.3294, 0.9406], ["N", "1a", 0.6594, 0.3262, 0.4404], ["N", "1a", 0.6602, 0.8367, 0.441], ["N", "1a", 0.9837, 0.4865, 0.19], ["N", "1a", 0.9896, 0.4962, 0.6905], ["N", "1a", 0.9998, 0.9996, 0.6908]], "relaxed_in": "r²SCAN", "starting_structure": "a calculated one from the Open Quantum Materials Database"}, "ground_state": {"method": "r²SCAN", "program": "our DFT code", "energy_above_hull_meV_per_atom": 32, "magnetic_order": "none"}, "notes_on_the_results": {"notes": ["Aligned by the mean electrostatic potential, HSE06's valence-band top lies 0.64 eV below r²SCAN's, and its conduction-band bottom 0.30 eV above r²SCAN's, whose gap is 1.67 eV with the supercell's settings. Unless it is said below, a deep level stays put while those edges move, so its depth changes by that edge's shift.", "At the level (0/−1) the hole is localised on a single N (one with 2 Ga, 1 Mg and 1 Zn neighbours). Its energy is taken from the orbital that it empties, in the distorted cell with that orbital filled, since r²SCAN would spread it out, and moves with the valence-band top from r²SCAN to HSE06. In our tests holes that spread this far over their neighbours came out 0.2 to 0.3 eV too deep in a cell of the usual size. It isn't known whether the defect can turn positive, since no starting structure put a second hole into the first one's distortion.", "At a charge of −1, it has 1 O at 1.98 Å and 3 N at 2.02 to 2.06 Å, where Ga had 3 N at 1.92 to 1.96 Å and 1 O at 1.94 Å. At a charge of 0 the defect has the localised hole. 36% of its orbital is on one N, with 16% in all on two more N nearby. The first N's 2 bonds to Ga, of 1.88 Å, lengthen by 0.04 Å, its bond to Zn, of 1.93 Å, lengthens by 0.01 Å, and its bond to Mg, of 2.02 Å, lengthens by 0.11 Å.", "By these energies the crystal can't form from N₂ and O₂ at 1000 K and 1 bar (−1.03 eV for N and −1.10 eV for O), so, of the growths that its competing phases allow, the one that needs the least of those gases is taken, whether or not it is the best. These energies put the crystal 32 meV per atom above its competing phases of other formulas, so it is taken as level with them, which narrows the chemical potentials' range or fixes them.", "The following capture's numbers are only for information, and aren't settled, since the carrier is loosely trapped, and in GaN such a one's emission came out 0.8 eV too low. At a charge of 0 the defect can capture an electron from the conduction-band bottom, which frees 2.24 eV. The atoms then move, by 1.2 amu^½ Å in mass-weighted distance, and give 0.41 eV to phonons, so the emission peaks at 1.82 eV. Of that relaxation, 0.16 eV is the correction for the cell's size, mostly for the ions' polarisation beyond it. The motion and its forces are only those within the cell. By the forces that set off that motion, the phonons' mean energy is 60 meV, and so the Huang–Rhys factor is 6.8. That makes the band 0.37 eV wide at half its height in the cold, and 0.41 eV at 300 K. The two states' parabolas cross 2.0 eV up, which is the classical barrier to capture without light. Any error in HSE06's gap passes into these energies.", "With the Fermi level at the valence-band top, the formation energy is 7.01 eV at a charge of +1. By these runs that charge is never stable, and in a larger cell the defect may not keep it.", "Only the nearest neighbours are listed, so longer bonds may be left out. HSE06 often makes so wide a gap too narrow, by a few tenths of an eV or, in the widest, by over 2 eV, so levels may lie further from one edge or both than is given, and one just inside the true gap may be missed. The edges' error also passes into the formation energies of charged states, and of those with a shallow or localised carrier."]}, "run_times": {"this_property": ["Our DFT code, r²SCAN single point (32 atoms, 32 k-points): 27 s on 4 vCPUs (Intel Xeon 6975P-C).", "Our DFT code, HSE06 single point (32 atoms, 32 k-points): 8.1 min on 16 vCPUs (AMD EPYC).", "Our DFT code, r²SCAN single point with band energies (32 atoms, 60 k-points, bands at 4 k-points): 56 s on 16 vCPUs (Intel Xeon).", "Our DFT code, r²SCAN DFPT Γ-point phonons, permittivity and Born charges with their ground state (32 atoms, 60 k-points, 120-point k-mesh for the density and further k-points of its own for the field's response): 13 min on 16 vCPUs (AMD EPYC).", "pydefect, finite-size charge corrections, 17 runs: 2 to 5 s each on 4 vCPUs (AMD EPYC), summing to 53 s.", "Its runs, timed or not, include those on the perfect crystal, and any on an element, but not those behind its hull of competing phases."]}}